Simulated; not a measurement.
{"formula": "TiVMo6", "space_group": "P4/mmm", "property": "plasma frequency and Fermi velocity", "method": {"name": "r²SCAN", "program": "The DFT code and BoltzTraP2 26.3.1", "known_error": "In our tests on 28 metals, its plasma frequencies missed the measured ones by 13% in the median and were mostly too high, most of all in the magnets Fe and FeSn, at 1.7 and 2.6 times the measured."}, "notes": ["BoltzTraP2 interpolated the bands from 396 irreducible k-points. The sums over the Fermi surface are at 300 K, without spin–orbit coupling. The plasma frequency is Drude's, unscreened. All electrons are taken to have one mean free path λ, which isn't calculated. Correlations that make electrons heavier are left out."], "structure": {"cell": {"a": 4.422, "c": 6.248}, "sites": [["Ti", "1a", 0, 0, 0], ["V", "1d", 0.5, 0.5, 0.5], ["Mo", "1b", 0, 0, 0.5], ["Mo", "1c", 0.5, 0.5, 0], ["Mo", "4i", 0, 0.5, 0.2535]], "relaxed_in": "r²SCAN", "starting_structure": "a calculated one from the Open Quantum Materials Database"}, "values": {"plasma_frequency_eV": 6.92, "rms_fermi_velocity_1e5_m_per_s": 7.24, "resistivity_times_mean_free_path_1e-16_ohm_m2": 7.96, "lowest_plasma_frequency_eV": 6.75, "highest_plasma_frequency_eV": 7.23, "resistivity_times_mean_free_path_along_best_axis_1e-16_ohm_m2": 7.46, "resistivity_times_mean_free_path_along_worst_axis_1e-16_ohm_m2": 8.23}, "ground_state": {"method": "r²SCAN", "program": "dft", "energy_above_hull_meV_per_atom": 26, "magnetic_order": "none"}, "notes_on_the_results": {"notes": ["The plasma frequency is 6.75 eV in the ab plane and 7.23 along c, with a root mean square of 6.92. On their own k-mesh, these sums have 0.53 states per eV and atom at the Fermi level.", "The resistivity times λ is 8.23 × 10⁻¹⁶ Ω m² in the ab plane and 7.46 along c, with a harmonic mean of 7.96."]}, "run_times": {"this_property": ["r²SCAN single point with band energies, 2 runs (8 atoms, 392 k-points): 14 s (bands at 72 k-points) and 17 s (bands at 168 k-points) on 4 vCPUs (AMD EPYC).", "r²SCAN single point with band energies, 3 runs (8 atoms, 392 k-points): from 5 s to 10 s (both of those: bands at 320 k-points) on 16 vCPUs (AMD EPYC), summing to 23 s.", "BoltzTraP2, band interpolation and Boltzmann transport, 3 runs (8 atoms, 8 bands): from 11 s (72 irreducible k-points) to 15 s (396 irreducible k-points) on 4 vCPUs (AMD EPYC), summing to 39 s.", "Together these used 11 vCPU-minutes."]}}